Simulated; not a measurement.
{"series": "Guests put into the same voids of amorphous Ti₃₈B₂₅N₃₇, in which only the guest changes", "guest": "Ga", "host": "amorphous Ti₃₈B₂₅N₃₇", "what": "One extra Ga atom, put in turn into each cell's roomiest void and the roomiest that lies 4.5 Å or more from that, and the lowest way that was found out of the place in which it comes to rest. That can be the site of a host atom, which it has pushed away. These are single hops, often uphill or with neighbours moving too, and not a path across the film.", "method": "Plane-wave PAW DFT in our DFT code, in neutral cells at the host's own lattice, with a Gaussian smearing of 0.1 eV and no vibrational terms. r²SCAN relaxed the atoms to about 0.025 eV/Å, and ran climbing-image elastic bands to 0.06, at the one k-point (¼, ¼, ¼) and without the program's default test that a top has only one unstable direction. Its energies are single points with a search for lower electronic states, on a shifted 2×2×2 mesh, with a smooth cutoff centred on 510 eV, and are extrapolated to no smearing. PBEsol and RPBE have the same structures, scaled to the host's volume in that functional, with no relaxation or search of their own, so a very low barrier can come out negative. They start from r²SCAN's state, or for a foreign guest from V to Ni afresh, with a moment on it.", "search": "The learned potential PET-MAD-S 1.6 let the guest fall, up to six times, to any lower state that it found within 2 Å or behind a barrier under 0.3 eV. It then pulled it in up to 16 directions until it rested in a well 2 Å or more away, and relaxed up to six of those paths. r²SCAN ran up to four of the lowest. From r²SCAN's start, another learned potential then made bands to up to 32 points around the guest, and r²SCAN ran up to three of the lowest. Where r²SCAN met a lower start, both searches proposed again from there, for up to six rounds in all. r²SCAN's lowest band from the last start that moves the guest 1.8 Å or more is given, with any that ends in a well preferred.", "definitions": "The solution energy is the cell's with the guest, less the host's and that of an atom of the guest's element. Where the host relaxed to a lower state once the guest was taken out, that state is the reference (host_settled_by_eV). The barrier is the path's top over its start, and the top over the element is the sum of those two. Any settling of the glass along the path counts in its top and end. An element's reference is its crystal, relaxed in each functional: orthorhombic (α) Ga. A rate is (kT/h) exp(−barrier/kT), with that prefactor assumed, for a guest that is already at the start. It ignores the hop back, and so is no rate of diffusion. Neighbours lie within 0.45 Å of the sum of the two covalent radii. Charges and volumes are Bader's, and are null where the program warned of unstable basins at or beside the guest, and for Be, whose charges proved erratic. Moments are Hirshfeld's, and in a host that is otherwise no magnet a small one on the cell alone may be an artefact. atoms_near lists those within 3.6 Å of the guest, by their x, y and z from it in Å. band is at the one k-point, and gives each image's distance of the guest from its start in Å, and its energy in eV. Of the other bands, an unfinished one was usually stopped as too high, so its top is no saddle, and one to no well ends under 0.05 eV below its top. band's_warnings are the program's own codes. estimated_change_at_a_relaxed_volume_eV comes from the pressures and the bulk modulus, and isn't included in any value.", "lab_check": "This missed its check. It rests on three loose measurements of Cu's activation energy, with a mark of 25% on average. The last probably includes the energy of solution, and our mean top over the element is 58% under it. We found no value that we could use for amorphous Ta–N, Ta–Si–N, Ti–Si–N, W–N or a carbide. In 32 scored cases in metallic glasses the same barrier was on average 53% off, and too low in all. So these single hops' barriers and rates shouldn't be taken for those of long-range diffusion. No solution energy was checked.", "known_errors": "Sites differ, so in nitrides and carbides a case's mean solution energy has a standard error of about 0.24 eV (34% of its typical size), and its mean barrier one of 0.23 eV (18%). In other hosts those are 0.16 eV (26%) and 0.18 eV (16%). A missed path leaves a barrier too high, and a missed site leaves a solution energy too high and usually its barrier too low. A settling of the glass that no run exposed counts as binding, and leaves a solution energy too low. The later rounds of the search lowered the first round's top by over 0.1 eV in 161 of 791 voids. In 5% of hops the motion across the top is chiefly the host's, so the barrier of the guest's own step may differ. In 15 cases, a search twice as hard from another seed moved 90 solution energies by a mean of 0.24 eV (31% of their mean size): 22 down and 14 up by over 0.1 eV, and at worst by 2.0. It moved 88 barriers by a mean of 0.29 eV (22% of their mean size): 22 down and 24 up by over 0.1 eV, and at worst by 2.5. It moved those 15 cases' mean barriers by a mean of 0.16 eV (12% of their mean size). Going from the one k-point to the mesh moved 1309 barriers of voids and vacancies by a mean of 0.05 eV (5% of their mean size), and a 3×3×3 mesh then moved 16 voids' barriers by a mean of 0.02 eV (1% of their mean size). VASP's r²SCAN, on the same structures, differed from 23 barriers by a mean of 0.005 eV (0.5% of their mean size). The test of a top's order left 13 voids' barriers unchanged, 12 of them in metallic glasses. Three more, in trial cells of nitrides, gave no comparison, as the repeat found a lower start. No larger cell was tried.", "the_host": {"cells": "3 periodic cells with no surface, chosen from four or five for a low energy and no strong Bragg peak, though so small a cell can be partly ordered or demixed. Learned potentials quenched them from the melt (NEP89, under 1 GPa, at about 7 and 8 K/ps; PET-MAD-S 1.6 at about 300 K/ps), with springs to keep hot anions from pairing. The learned PET-MAD-S 1.6 annealed each briefly and kept whichever of 400 or more local disturbances, swaps of unlike atoms among them, lowered it, and r²SCAN relaxed it to about zero stress. Such a glass can still settle further, and a deposited film can be more porous, less pure or crystalline.", "atoms_in_a_cell": {"B": 30, "N": 45, "Ti": 45}, "in_r²SCAN_without_spin": {"density_g_cm3": 4.27, "one_cell's_rough_bulk_modulus_GPa": 180, "states_at_the_Fermi_level_per_eV_and_atom": 0.31, "mean_Bader_charges_e": {"B": 0.27, "N": -1.88, "Ti": 1.7}}}, "over_the_voids": {"solution_energy_eV": {"count": 6, "r²SCAN's_range": [0.72], "r²SCAN's_standard_error": 0.15, "methods'_agreement_beyond_0.05_eV": {"on_each_member's_sign": {"agree": 6, "disagree": 0}, "on_each_pair's_order": {"agree": 12, "disagree": 1, "too_close_to_tell": 2}}}, "barrier_eV": {"count": 6, "r²SCAN's_range": [0.38, 2.03], "r²SCAN's_standard_error": 0.27, "methods'_agreement_beyond_0.05_eV": {"on_each_member's_sign": {"agree": 6, "disagree": 0}, "on_each_pair's_order": {"agree": 13, "disagree": 1, "too_close_to_tell": 1}}}, "top_over_the_element_eV": {"count": 6, "r²SCAN's_range": [1.35, 2.75], "r²SCAN's_standard_error": 0.21, "methods'_agreement_beyond_0.05_eV": {"on_each_member's_sign": {"agree": 6, "disagree": 0}, "on_each_pair's_order": {"agree": 12, "disagree": 2, "too_close_to_tell": 1}}}}, "voids": [{"cell": 1, "solution_energy_eV": {"PBEsol": 0.89, "RPBE": 1.61}, "barrier_eV": {"PBEsol": 0.87, "RPBE": 0.41}, "top_over_the_element_eV": {"PBEsol": 1.75, "RPBE": 2.01}, "end_over_start_eV": {"PBEsol": 0.54, "RPBE": -0.07}, "log10_of_the_hop's_rate_per_s": {"100 °C": {"r²SCAN": 4.5, "PBEsol": 1.2, "RPBE": 7.4, "spread": 6.2}, "400 °C": {"r²SCAN": 8.5, "PBEsol": 6.6, "RPBE": 10.1, "spread": 3.5}}, "in_r²SCAN": {"start's_distance_from_the_void_Å": 0.4, "at_the_start": {"neighbours": {"N": {"count": 2, "shortest_Å": 2.03, "mean_Å": 2.09}, "Ti": {"count": 7, "shortest_Å": 2.53, "mean_Å": 2.94}}, "charge_e": 0.33, "volume_Å³": 16.7, "moment_μB": 0.0, "atoms_near": "N -1.21 -1.61 0.18; N 1.43 -1.29 0.97; Ti -0.86 2.28 -0.66; N -2.29 1.03 -0.26; B -1.24 -1.47 1.65; Ti 2.43 0.38 0.98; N 0.88 -1.31 -2.48; Ti -0.26 0.27 -2.99; Ti -0.80 -2.35 -1.73; Ti 0.70 -0.99 2.87; Ti -2.97 -0.33 0.88; Ti 0.24 -2.97 0.95; B -1.51 -0.14 2.76; N 2.31 2.23 0.53; N -1.90 -0.92 -2.54; Ti 0.75 2.29 2.27; Ti 2.68 -2.03 -0.39; N 3.36 -0.17 -0.79; N 1.76 0.68 2.97; N -1.41 1.91 -2.69; B 1.48 3.28 -0.03"}, "host_atoms_displaced_over_1_Å_at_the_start": {"N": 1}, "rise_in_the_cell's_pressure_on_insertion_GPa": 0.53, "estimated_change_at_a_relaxed_volume_eV": {"solution_energy": -0.01, "barrier": -0.11}, "at_the_top": {"neighbours": {"B": {"count": 3, "shortest_Å": 2.09, "mean_Å": 2.28}, "N": {"count": 1, "shortest_Å": 2.08, "mean_Å": 2.08}, "Ti": {"count": 5, "shortest_Å": 2.51, "mean_Å": 2.81}}, "charge_e": 0.16, "volume_Å³": 15.6, "moment_μB": 0.0}, "moving_most_across_the_top": "N, 3.5 Å from the guest", "at_the_end": {"neighbours": {"B": {"count": 3, "shortest_Å": 2.15, "mean_Å": 2.24}, "N": {"count": 1, "shortest_Å": 2.18, "mean_Å": 2.18}, "Ti": {"count": 7, "shortest_Å": 2.57, "mean_Å": 2.86}}, "charge_e": -0.08, "volume_Å³": 15.4, "moment_μB": 0.0}, "jump_Å": 3.18, "neighbours_left_behind": 7, "other_atoms_that_moved_over_1_Å": ["N 1.5", "B 1.1"], "band": [[0.0, 0.0], [0.5, 0.09], [1.2, 0.22], [1.7, 0.34], [2.1, 0.4], [2.5, 0.43], [2.6, 0.56], [2.7, 0.29], [3.0, 0.0], [3.2, -0.02]], "other_bands'_tops_eV": ["1.21 (unfinished)", "2.33 (unfinished)"], "proposed_paths_that_gave_no_band": 1, "moved_with_spin": false, "rise_in_the_cell's_pressure_from_start_to_top_GPa": 1.78}}, {"cell": 1, "solution_energy_eV": {"r²SCAN": 0.98, "PBEsol": 0.57, "RPBE": 1.08}, "barrier_eV": {"r²SCAN": 0.38, "PBEsol": 0.61, "RPBE": 0.3}, "top_over_the_element_eV": {"r²SCAN": 1.35, "PBEsol": 1.19, "RPBE": 1.38}, "end_over_start_eV": {"r²SCAN": 0.02, "PBEsol": 0.13, "RPBE": -0.09}, "log10_of_the_hop's_rate_per_s": {"100 °C": {"r²SCAN": 7.8, "PBEsol": 4.6, "RPBE": 8.8, "spread": 4.2}, "400 °C": {"r²SCAN": 10.3, "PBEsol": 8.6, "RPBE": 10.9, "spread": 2.3}}, "in_r²SCAN": {"start's_distance_from_the_void_Å": 0.8, "at_the_start": {"neighbours": {"N": {"count": 1, "shortest_Å": 1.9, "mean_Å": 1.9}, "Ti": {"count": 4, "shortest_Å": 2.51, "mean_Å": 2.73}}, "charge_e": 0.37, "volume_Å³": 16.5, "moment_μB": 0.0}, "host_atoms_displaced_over_1_Å_at_the_start": {}, "rise_in_the_cell's_pressure_on_insertion_GPa": 0.75, "estimated_change_at_a_relaxed_volume_eV": {"solution_energy": -0.01, "barrier": -0.06}, "at_the_top": {"neighbours": {"B": {"count": 2, "shortest_Å": 2.32, "mean_Å": 2.36}, "N": {"count": 2, "shortest_Å": 2.0, "mean_Å": 2.06}, "Ti": {"count": 4, "shortest_Å": 2.6, "mean_Å": 2.89}}, "charge_e": 0.29, "volume_Å³": 18.1, "moment_μB": 0.0, "cell's_moment_μB": 0.5}, "moving_most_across_the_top": "the guest", "at_the_end": {"neighbours": {"B": {"count": 1, "shortest_Å": 2.41, "mean_Å": 2.41}, "N": {"count": 2, "shortest_Å": 2.04, "mean_Å": 2.09}, "Ti": {"count": 6, "shortest_Å": 2.58, "mean_Å": 2.95}}, "charge_e": 0.54, "volume_Å³": 15.0, "moment_μB": 0.0}, "jump_Å": 2.35, "neighbours_left_behind": 3, "other_atoms_that_moved_over_1_Å": ["N 1.1"], "band": [[0.0, 0.0], [0.3, 0.38], [0.5, 0.46], [0.5, 0.45], [0.4, 0.38], [0.4, 0.45], [1.0], [1.5, 0.47], [1.9, 0.33], [2.4, 0.24]], "other_bands'_tops_eV": ["0.86", "0.68 (unfinished)", "1.70 (unfinished)"], "moved_with_spin": false, "rise_in_the_cell's_pressure_from_start_to_top_GPa": 1.06}}, {"cell": 2, "doubts": ["Some of these results are doubtful; see the notes after them."], "log10_of_the_hop's_rate_per_s": {"100 °C": {"r²SCAN": 4.4, "PBEsol": 5.0, "RPBE": 5.7, "spread": 1.3}, "400 °C": {"r²SCAN": 8.4, "PBEsol": 8.8, "RPBE": 9.2, "spread": 0.8}}, "in_r²SCAN": {"start's_distance_from_the_void_Å": 0.3, "at_the_start": {"neighbours": {"N": {"count": 2, "shortest_Å": 2.1, "mean_Å": 2.23}, "Ti": {"count": 7, "shortest_Å": 2.57, "mean_Å": 2.8}}, "charge_e": 0.04, "volume_Å³": 15.3, "moment_μB": 0.0}, "host_atoms_displaced_over_1_Å_at_the_start": {}, "rise_in_the_cell's_pressure_on_insertion_GPa": 0.84, "estimated_change_at_a_relaxed_volume_eV": {"solution_energy": -0.02, "barrier": -0.02}, "at_the_top": {"neighbours": {"N": {"count": 1, "shortest_Å": 2.11, "mean_Å": 2.11}, "Ti": {"count": 6, "shortest_Å": 2.53, "mean_Å": 2.72}}, "charge_e": -0.46, "volume_Å³": 19.2, "moment_μB": 0.0}, "moving_most_across_the_top": "N, 3.5 Å from the guest", "at_the_end": {"neighbours": {"B": {"count": 2, "shortest_Å": 2.27, "mean_Å": 2.31}, "N": {"count": 1, "shortest_Å": 1.99, "mean_Å": 1.99}, "Ti": {"count": 6, "shortest_Å": 2.44, "mean_Å": 2.81}}, "charge_e": -0.29, "volume_Å³": 19.4, "moment_μB": 0.0}, "jump_Å": 2.04, "neighbours_left_behind": 5, "other_atoms_that_moved_over_1_Å": ["N 2.9", "B 1.6"], "band": [[0.0, 0.0], [0.1, 0.43], [0.3, 0.67], [0.4, 0.28], [0.4, 0.22], [0.4, 0.4], [0.4, 0.73], [0.5, 0.52], [1.0, 0.66], [1.3, 0.67], [2.0, 0.67]], "band's_warnings": ["neb_end_point"], "other_bands'_tops_eV": ["1.53 (unfinished)", "2.13 (unfinished)", "2.86 (unfinished)"], "moved_with_spin": false, "rise_in_the_cell's_pressure_from_start_to_top_GPa": 0.36}, "notes_on_the_results": {"doubts": ["The end lies under 0.05 eV below the top, on the band or in the single points, so the guest may fall straight back."]}}, {"cell": 2, "solution_energy_eV": {"r²SCAN": 1.42, "PBEsol": 0.95, "RPBE": 1.44}, "barrier_eV": {"r²SCAN": 1.24, "PBEsol": 1.09}, "top_over_the_element_eV": {"r²SCAN": 2.66, "PBEsol": 2.05, "RPBE": 2.59}, "end_over_start_eV": {"r²SCAN": 0.6, "PBEsol": 0.78, "RPBE": 0.43}, "log10_of_the_hop's_rate_per_s": {"100 °C": {"r²SCAN": -3.8, "PBEsol": -1.9, "RPBE": -2.7, "spread": 1.9}, "400 °C": {"r²SCAN": 3.9, "PBEsol": 5.0, "RPBE": 4.5, "spread": 1.1}}, "in_r²SCAN": {"start's_distance_from_the_void_Å": 0.9, "at_the_start": {"neighbours": {"B": {"count": 2, "shortest_Å": 2.14, "mean_Å": 2.23}, "N": {"count": 2, "shortest_Å": 1.97, "mean_Å": 1.97}, "Ti": {"count": 5, "shortest_Å": 2.53, "mean_Å": 2.7}}, "charge_e": 0.89, "volume_Å³": 10.7, "moment_μB": 0.0}, "host_atoms_displaced_over_1_Å_at_the_start": {}, "rise_in_the_cell's_pressure_on_insertion_GPa": 1.56, "estimated_change_at_a_relaxed_volume_eV": {"solution_energy": -0.05, "barrier": -0.01}, "at_the_top": {"neighbours": {"B": {"count": 4, "shortest_Å": 2.24, "mean_Å": 2.34}, "N": {"count": 2, "shortest_Å": 2.0, "mean_Å": 2.02}, "Ti": {"count": 4, "shortest_Å": 2.52, "mean_Å": 2.61}}, "charge_e": 0.92, "volume_Å³": 10.5, "moment_μB": 0.0}, "moving_most_across_the_top": "B, 2.3 Å from the guest", "at_the_end": {"neighbours": {"B": {"count": 4, "shortest_Å": 2.09, "mean_Å": 2.19}, "N": {"count": 1, "shortest_Å": 2.31, "mean_Å": 2.31}, "Ti": {"count": 5, "shortest_Å": 2.72, "mean_Å": 2.91}}, "charge_e": 0.41, "volume_Å³": 15.0, "moment_μB": 0.0}, "jump_Å": 2.15, "neighbours_left_behind": 4, "other_atoms_that_moved_over_1_Å": ["B 2.2", "B 1.2"], "band": [[0.0, 0.0], [0.0, -0.02], [0.1, 0.04], [0.3], [0.6, 1.27], [0.9, 0.88], [1.2, 0.76], [1.4, 0.71], [1.6, 0.59], [1.8, 0.81], [2.1, 0.61]], "band's_warnings": ["neb_end_point"], "other_bands'_tops_eV": ["1.63 (unfinished)", "2.40 (unfinished)", "2.41 (unfinished)", "3.31 (unfinished)"], "moved_with_spin": false, "rise_in_the_cell's_pressure_from_start_to_top_GPa": 0.17}}, {"cell": 3, "solution_energy_eV": {"r²SCAN": 0.79, "PBEsol": 0.48, "RPBE": 1.08}, "barrier_eV": {"r²SCAN": 1.68, "PBEsol": 1.75, "RPBE": 1.63}, "top_over_the_element_eV": {"r²SCAN": 2.47, "PBEsol": 2.23, "RPBE": 2.71}, "end_over_start_eV": {"PBEsol": 1.27, "RPBE": 1.06}, "log10_of_the_hop's_rate_per_s": {"100 °C": {"r²SCAN": -9.8, "PBEsol": -10.7, "RPBE": -9.1, "spread": 1.6}, "400 °C": {"r²SCAN": 0.6, "PBEsol": 0.0, "RPBE": 0.9, "spread": 0.9}}, "in_r²SCAN": {"start's_distance_from_the_void_Å": 0.2, "at_the_start": {"neighbours": {"B": {"count": 2, "shortest_Å": 2.12, "mean_Å": 2.24}, "N": {"count": 2, "shortest_Å": 1.96, "mean_Å": 1.97}, "Ti": {"count": 7, "shortest_Å": 2.67, "mean_Å": 2.9}}, "charge_e": 0.85, "volume_Å³": 11.6, "moment_μB": 0.0}, "host_atoms_displaced_over_1_Å_at_the_start": {"B": 1, "N": 2}, "rise_in_the_cell's_pressure_on_insertion_GPa": 0.62, "estimated_change_at_a_relaxed_volume_eV": {"solution_energy": -0.01, "barrier": -0.08}, "at_the_top": {"neighbours": {"B": {"count": 1, "shortest_Å": 2.01, "mean_Å": 2.01}, "N": {"count": 2, "shortest_Å": 1.86, "mean_Å": 2.0}, "Ti": {"count": 5, "shortest_Å": 2.48, "mean_Å": 2.83}}, "charge_e": 0.56, "volume_Å³": 14.3, "moment_μB": 0.0}, "moving_most_across_the_top": "the guest", "at_the_end": {"neighbours": {"B": {"count": 5, "shortest_Å": 2.0, "mean_Å": 2.24}, "Ti": {"count": 6, "shortest_Å": 2.48, "mean_Å": 2.83}}, "charge_e": 0.18, "volume_Å³": 13.0, "moment_μB": 0.0}, "jump_Å": 3.4, "neighbours_left_behind": 8, "other_atoms_that_moved_over_1_Å": ["Ti 1.6"], "band": [[0.0, 0.0], [0.8, 0.36], [1.2, 0.65], [1.4, 1.35], [1.7, 1.53], [2.2, 1.69], [2.8, 1.52], [3.2, 1.26], [3.4, 1.08]], "other_bands'_tops_eV": ["1.69", "2.48 (unfinished)", "2.58 (unfinished)", "2.90 (unfinished)", "3.98 (unfinished)"], "moved_with_spin": false, "rise_in_the_cell's_pressure_from_start_to_top_GPa": 1.44}}, {"cell": 3, "took_the_site_of_a_host_atom": "B", "solution_energy_eV": {"r²SCAN": 0.72, "PBEsol": 0.24, "RPBE": 0.76}, "barrier_eV": {"r²SCAN": 2.03, "PBEsol": 1.94, "RPBE": 1.95}, "top_over_the_element_eV": {"r²SCAN": 2.75, "PBEsol": 2.18, "RPBE": 2.7}, "end_over_start_eV": {"r²SCAN": 1.95, "PBEsol": 1.86, "RPBE": 1.86}, "log10_of_the_hop's_rate_per_s": {"100 °C": {"r²SCAN": -14.6, "PBEsol": -13.3, "RPBE": -13.4, "spread": 1.3}, "400 °C": {"r²SCAN": -2.1, "PBEsol": -1.4, "RPBE": -1.4, "spread": 0.7}}, "in_r²SCAN": {"start's_distance_from_the_void_Å": 3.4, "at_the_start": {"neighbours": {"B": {"count": 2, "shortest_Å": 2.1, "mean_Å": 2.1}, "Ti": {"count": 6, "shortest_Å": 2.54, "mean_Å": 2.86}}, "charge_e": 0.12, "volume_Å³": 15.6, "moment_μB": 0.0}, "host_atoms_displaced_over_1_Å_at_the_start": {"B": 1, "N": 2, "Ti": 1}, "rise_in_the_cell's_pressure_on_insertion_GPa": 1.37, "estimated_change_at_a_relaxed_volume_eV": {"solution_energy": -0.04, "barrier": -0.09}, "at_the_top": {"neighbours": {"B": {"count": 1, "shortest_Å": 2.3, "mean_Å": 2.3}, "N": {"count": 1, "shortest_Å": 2.12, "mean_Å": 2.12}, "Ti": {"count": 4, "shortest_Å": 2.5, "mean_Å": 2.69}}, "charge_e": -0.02, "volume_Å³": 18.2, "moment_μB": 0.0}, "moving_most_across_the_top": "the guest", "at_the_end": {"neighbours": {"B": {"count": 2, "shortest_Å": 2.24, "mean_Å": 2.34}, "N": {"count": 1, "shortest_Å": 2.14, "mean_Å": 2.14}, "Ti": {"count": 5, "shortest_Å": 2.52, "mean_Å": 2.77}}, "charge_e": -0.05, "volume_Å³": 17.9, "moment_μB": 0.0}, "jump_Å": 2.17, "neighbours_left_behind": 5, "other_atoms_that_moved_over_1_Å": ["Ti 1.7"], "band": [[0.0, 0.0], [0.1, -0.01], [0.1, 0.31], [0.1, 0.93], [0.2, 1.39], [0.8, 1.79], [1.5, 2.08], [2.2, 1.98]], "other_bands'_tops_eV": ["2.64", "2.75", "2.64 (unfinished)", "2.77 (unfinished)", "2.98 (unfinished)"], "moved_with_spin": false, "rise_in_the_cell's_pressure_from_start_to_top_GPa": 1.11}}], "run_times": ["a search for paths on the learned potential PET-MAD-S 1.6 (121 atoms): 5,508 s on 16 vCPUs (Intel Xeon).", "r²SCAN relaxations and elastic bands in our DFT code, for a guest in a void, 16 runs (121 atoms): 27 to 161 s each on one H100.", "searches for saddles and their ends with a learned potential, and not DFT, 8 runs (121 atoms): 43 to 134 s each on one shared H100.", "searches for lower electronic states, and single points in r²SCAN, PBEsol and RPBE, in our DFT code, 7 runs (120 to 121 atoms): 36 to 82 s each on one H100.", "a search for paths on the learned potential PET-MAD-S 1.6, 2 runs (121 atoms): 1,640 to 4,772 s each on 4 vCPUs (AMD EPYC, Intel Xeon).", "r²SCAN relaxation of an element's crystal in our DFT code (4 atoms): 23 s on 8 vCPUs (AMD EPYC).", "PBEsol relaxation of an element's crystal in our DFT code (4 atoms): 18 s on 8 vCPUs (AMD EPYC).", "RPBE relaxation of an element's crystal in our DFT code (4 atoms): 18 s on 8 vCPUs (AMD EPYC).", "searches for lower electronic states, and single points in r²SCAN, PBEsol and RPBE, in our DFT code, 2 runs (120 atoms): 26 to 29 s each on one H200."]}